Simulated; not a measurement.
{"formula": "Mg2GeSiN4", "space_group": "Pmn2_1", "property": "point defect", "of": {"defect": "P on Si's site"}, "method": {"name": "HSE06 supercell at one k-point, with the atoms held where r²SCAN left them after a search in PBEsol, and corrected for its size", "program": "VASP 6.6.1, with our DFT code for the band gap and the permittivities, and pydefect 0.10.1 for the correction", "known_error": "Twenty donors' levels were 0.13 eV from measured ones on average, but the eight deeper than 0.1 eV were 0.3 off and the worst 1.2."}, "notes": ["Charges from +1 to −1 were calculated, in a supercell of 64 atoms whose images lie 9.8 Å apart. There, at one mean-value k-point, away from Γ, VASP relaxed ten defect structures with PBEsol, and then, with r²SCAN, the best at each charge that the defect held. A relaxation stops, often at its first step in the second functional, once it is predicted to gain under 4 meV more in the first or 8 meV in the second, and that gain is counted. One that runs out of steps may have up to 50 meV left. The size correction (after Kumagai and Oba) uses a static permittivity of 7.2 to 9.1 by axis.", "Only the nearest neighbours are listed, so longer bonds may be left out.", "The remaining notes are on the crystal's structure and ground state.", "The gap in r²SCAN is typically 20 to 30% too narrow, by our tests."], "caution": "Some of these results are doubtful; see the notes after them.", "structure": {"cell": {"a": 6.137, "b": 5.701, "c": 5.083}, "sites": [["Mg", "4b", 0.2497, 0.1688, 0], ["Ge", "2a", 0, 0.3494, 0.4904], ["Si", "2a", 0, 0.657, 0.99], ["N", "2a", 0, 0.377, 0.1261], ["N", "2a", 0, 0.6393, 0.6487], ["N", "4b", 0.2395, 0.8121, 0.0858]], "relaxed_in": "r²SCAN", "starting_structure": "a calculated one from the Alexandria database"}, "values": {"host_band_gap_eV": 3.97, "stable_charges": null, "transition_levels": [{"charges": "+1/-1", "above_valence_band_eV": null, "below_conduction_band_eV": null}]}, "ground_state": {"method": "r²SCAN", "program": "our DFT code", "energy_above_hull_meV_per_atom": 55, "magnetic_order": "none"}, "notes_on_the_results": {"notes": ["VASP then ran HSE06 on three of the defect's structures and on the perfect cell, with the atoms held. Those are the states that were stable in r²SCAN or might become so, and the hybrid hasn't tested any other charge. The valence-band top is the perfect cell's highest level, moved by r²SCAN's step from its k-point to the true top, and the gap of 4.0 eV is HSE06's by our DFT code.", "As the Fermi level rises through the gap, the defect's charge seems to go from +1 to −1. (+1/−1) isn't settled: at a charge of 0, the study in r²SCAN, with self-interaction taken out, traps its electron, and the hybrid binds it less than that study does, and by under 0.6 eV if at all, on a structure from that study. Whatever that state's energy, the charges +1 and −1 cross 3.48 eV above the valence-band top and 0.49 eV below the conduction-band bottom, so the donor level is at least that deep. The charge of −1 may not be stable at all, since the state at a charge of 0 may lie lower.", "Counting from the valence-band top, the study from r²SCAN's energies, in the same gap, has (+1/0) at 3.23 eV; (0/−1) unsettled at 3.73 eV. That study's energy at a charge of 0 isn't plain r²SCAN's, whose self-interaction tends to spread a carrier. The trapped electron's energy is taken from its orbital, as calculated in the same structure without that carrier. Not all of that study's levels are settled.", "At a charge of +1, it has 4 N at 1.66 to 1.69 Å, where Si had 4 N at 1.74 to 1.78 Å. At a charge of −1, it has 4 N at 1.57 to 1.69 Å, where Si had 4 N at 1.74 to 1.78 Å, and lies 0.3 Å off the site, and one N atom has moved 1.1 Å off its site.", "With self-interaction taken out, the study in r²SCAN traps an electron 0.74 eV from the conduction-band bottom, at a charge of 0. Methods can differ by half an eV or more on such a carrier, even on one structure.", "These further numbers aren't settled. A state at a charge of 0 isn't counted, since a carrier is bound less than in r²SCAN with its self-interaction taken out. If it is counted, then by HSE06's own states, at +1, 0 and −1, the metastable (+1/0) lies 0.28 eV below the conduction-band bottom.", "HSE06 often makes so wide a gap too narrow, by a few tenths of an eV or, in the widest, by over 2 eV, so levels may lie further from one edge or both than is given, and one just inside the true gap may be missed."]}, "run_times": {"this_property": ["Our DFT code, r²SCAN single point (16 atoms, 54 k-points): 10 s on 4 vCPUs (Intel Xeon 6975P-C).", "Our DFT code, HSE06 single point (16 atoms, 36 k-points): 36 s on 16 vCPUs (Intel Xeon).", "Our DFT code, r²SCAN single point with band energies (16 atoms, 108 k-points, bands at 4 k-points): 10 s on 4 vCPUs (AMD EPYC 9R45).", "Our DFT code, r²SCAN DFPT Γ-point phonons, permittivity and Born charges with their ground state (16 atoms, 54 k-points, further k-points of its own for the field's response): 78 s on 4 vCPUs (AMD EPYC 9R45).", "pydefect, finite-size charge corrections, 16 runs: 2 to 3 s each on 4 vCPUs (AMD EPYC), summing to 36 s.", "Its runs, timed or not, include those on the perfect crystal, and the semilocal search for the defect's structures."]}}